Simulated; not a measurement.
{"material": "amorphous Ga₅₀Sn₂₃Zn₁₈Zr₉ oxide", "nominal_atomic_percent": {"Ga": 19.46, "O": 61.09, "Sn": 8.95, "Zn": 7.0, "Zr": 3.5}, "how_its_cells_were_made": "The learned potential PET-MAD-S 1.6 cooled 6 melts of about 101 atoms (starting temperature 3500 to 4000 K) at 77 to 89 K/ps, with its pressure corrected to DFT's, to 45% of their starting temperature, and then to 300 K in a few ps. VASP, in r²SCAN+rVV10 without spin, then relaxed each glass's atoms and volume at 0 K. Springs kept the hot anions from pairing. So fast a quench leaves more disorder than a real glass has, and the composition may really crystallise or unmix.", "cell": "Number 2 of 6. One cell's values scatter about the glass's.", "atoms_in_the_cell": {"Ga": 20, "O": 61, "Sn": 9, "Zn": 7, "Zr": 3}, "structure": {"method": "A learned potential's quench, last relaxed in r²SCAN+rVV10 by our DFT code.", "cubic_cell_side_angstrom": 10.691, "positions_angstrom": {"Ga": [[8.81, 3.65, 0.85], [8.25, 8.99, 8.31], [7.84, 5.24, 3.28], [7.13, 7.29, 5.28], [3.84, 4.68, 4.54], [5.46, 4.27, 1.43], [3.36, 9.27, 1.0], [6.77, 3.99, 5.83], [0.12, 10.3, 2.49], [5.77, 7.55, 2.32], [9.8, 7.97, 4.02], [4.3, 6.59, 6.64], [6.54, 1.4, 0.24], [8.13, 5.8, 7.86], [2.04, 7.43, 4.24], [7.66, 10.28, 2.63], [1.26, 3.77, 6.39], [6.34, 3.6, 9.2], [1.31, 10.17, 5.05], [5.34, 9.26, 7.28]], "O": [[0.72, 8.87, 3.54], [1.93, 2.51, 2.11], [5.03, 6.12, 1.12], [9.75, 9.87, 8.88], [10.29, 1.74, 9.52], [0.19, 3.72, 4.74], [3.98, 8.11, 2.53], [0.31, 2.47, 7.22], [5.71, 1.76, 9.37], [5.13, 4.86, 5.86], [1.08, 7.36, 8.44], [2.82, 9.01, 4.94], [3.7, 2.73, 7.86], [4.11, 0.32, 0.36], [8.4, 8.51, 4.99], [3.1, 6.23, 5.25], [7.37, 3.66, 7.64], [0.52, 0.18, 0.85], [7.69, 5.72, 6.08], [4.11, 4.32, 2.76], [7.89, 3.75, 4.32], [7.39, 4.58, 1.6], [6.13, 9.34, 3.05], [7.0, 5.52, 9.32], [0.35, 0.76, 3.93], [6.52, 6.48, 3.66], [1.64, 4.76, 7.9], [1.75, 6.2, 2.87], [4.08, 1.28, 3.94], [0.2, 9.63, 6.4], [7.85, 2.87, 10.16], [4.4, 8.29, 10.37], [6.04, 2.24, 5.85], [6.54, 8.33, 8.77], [10.5, 4.2, 0.22], [4.46, 0.21, 7.68], [9.2, 9.22, 2.42], [2.47, 2.62, 10.23], [0.34, 6.92, 5.12], [5.53, 2.36, 1.57], [10.1, 7.26, 10.62], [2.1, 0.82, 6.09], [3.69, 8.29, 7.5], [7.17, 9.92, 7.14], [8.82, 1.33, 6.92], [4.89, 4.09, 10.26], [1.94, 8.56, 0.09], [5.6, 7.79, 6.05], [9.62, 4.78, 8.36], [9.04, 7.39, 7.83], [4.19, 6.01, 8.48], [7.05, 7.71, 0.97], [2.91, 10.41, 2.44], [8.06, 0.77, 4.01], [9.34, 6.33, 2.98], [9.7, 2.48, 1.95], [5.3, 10.43, 5.5], [2.77, 3.31, 5.28], [2.29, 5.72, 10.36], [1.94, 0.12, 8.92], [7.57, 0.19, 0.94]], "Sn": [[3.69, 1.61, 1.98], [4.31, 9.8, 3.86], [2.88, 7.65, 9.19], [0.61, 2.22, 0.52], [7.27, 0.66, 5.82], [9.19, 2.8, 8.24], [5.94, 7.01, 10.12], [3.67, 1.14, 9.24], [3.18, 4.28, 9.12]], "Zn": [[0.27, 5.32, 3.73], [8.91, 7.54, 1.31], [9.31, 2.36, 3.9], [3.05, 5.9, 1.56], [0.22, 9.26, 10.27], [0.02, 7.75, 6.86], [1.5, 2.36, 4.01]], "Zr": [[0.41, 0.47, 7.77], [0.25, 5.83, 9.58], [4.03, 1.53, 6.1]]}}, "density": {"method": "The volume that VASP's r²SCAN+rVV10 gave after the learned potential's quench.", "known_error": "It was 4% from the measured density (root mean square) in 45 oxide glasses and dense films.", "g_per_cm3": 5.67}, "thermal_conductivity": {"method": "Calculated by the harmonic theory of Allen and Feldman, in r²SCAN+rVV10 without spin, by our plane-wave PAW DFT code. That relaxed the cell's atoms again at its volume, to 0.003 eV/Å, and found its force constants by perturbation theory, at 500 eV and Γ. They were interpolated to 4×4×4 wavevectors, with the long-ranged forces of the Born charges. A mode's diffusivity sums its couplings to the others by the heat flux, and we gave that sum's delta function a Gaussian's standard deviation of 1.1 meV, which is four spacings of the lower half of the modes. The modes have Bose–Einstein statistics, and the structure is frozen at every temperature. Anharmonicity, the long free paths of sound waves, any electrons' heat and a film's interfaces are left out.", "known_error": "It usually reads low, and it failed its check on films. For about 55 bulk oxide glasses at room temperature, it gave a median 0.8 of the measured value, and 0.65 to 1.1 for eight in ten. About a quarter of those were measured as diffusivities, which we multiplied by our own heat capacities. For 19 oxide and nitride films the median was 0.8 too, but that range was 0.5 to 1.6, and it predicted the changes between one laboratory's films no better than assuming none. In–Zn and In–Ga–Zn oxides read 0.45 to 0.75, and no oxide of Hf or Zr could be checked. Other temperatures are nearly unchecked, and the cold values can be much lower still, as Si₃N₄'s was at 100 K.", "at_300_k_w_per_m_k": 0.861, "along_x_y_and_z_at_300_k_w_per_m_k": [0.853, 0.877, 0.852], "by_temperature_w_per_m_k": {"100 K": 0.471, "150 K": 0.628, "200 K": 0.735, "250 K": 0.809, "300 K": 0.861, "400 K": 0.925, "500 K": 0.961, "600 K": 0.982}}, "dielectric_response": {"method": "Perturbation theory in r²SCAN+rVV10 by our DFT code, on a shifted 2×2×2 mesh, with the ions' part from the harmonic modes at Γ. One soft mode can dominate that part in a cell.", "known_error": "These weren't themselves checked against measurements. In 356 oxide cells both constants were a median 2% above those of a method in VASP, whose static constant erred by about 25% against measured oxides. That one was 1.6 to 1.8 times too high for five of nine films with much La or Zr, and only 0.4 to 0.6 of the four highest measured constants, those of Nb₂O₅, SrTa₂O₆, LaLuO₃ and a bismuth borate.", "electronic_dielectric_constant": 3.93, "static_dielectric_constant": 14.0, "mean_born_charges_e": {"Ga": 2.97, "O": -2.07, "Sn": 4.0, "Zn": 2.23, "Zr": 4.95}}, "run_times": ["r²SCAN+rVV10 relaxation, perturbation theory with a field and Allen–Feldman sums in our DFT code (100 atoms): 575 s on 16 vCPUs (AMD EPYC)."]}